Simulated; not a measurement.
{"film": "organosilicate glass (SiCOH) with two methyl groups to three Si", "gas": "N₂", "method": "Plane-wave PAW DFT in VASP 6.6.1, at Γ, in fixed periodic cells with one neutral molecule or atom of the gas. The learned potential PET-MAD-S 1.6, with D3, proposed the sites and paths, and chose the optimiser's steps. Any structure here was then relaxed on r²SCAN+rVV10's own forces, with a cutoff of 400 eV and VASP's standard PAW datasets for most non-metals. Those settings also gave the vibrations, and leave multiple bonds such as N₂'s about 1% too long. Energies are single points at those structures, with more accurate datasets and a cutoff of 600 eV, in r²SCAN+rVV10, rev-vdW-DF2, PBE0-D3(BJ) and r²SCAN. The last lacks long-range dispersion, and any of them may prefer another site or path than the first's. Spin is assumed to be absent. Energies have no zero-point or thermal term, unless they say so.", "cells": "The film is modelled by 5 periodic cells, with no surface, which were chosen from 12 for a low energy and a wide gap. Each was built from chosen groups, with no dangling bond, by Wooten, Winer and Weaire's bond switching on our own rough springs, at a chosen 1.45 g/cm³, so its chemistry is assumed, and a deposited film has more defects. The learned potential PET-MAD-S 1.6 then relaxed each, with or without a brief anneal, and kept whichever of 50 or more local disturbances lowered it, and r²SCAN+rVV10 relaxed it to zero stress. This case tried 5 of them, with their atoms relaxed again in VASP.", "check_against_measurements": "This case has no verdict of its own. r²SCAN+rVV10's medians, with zero-point energy, were compared with measurements by marks that were set beforehand. For He, Ne, H₂, O₂, Ar and N₂ in plain, melt-quenched amorphous SiO₂ they're 0.07 eV from silica glass's heats of solution on average, and five bind too strongly. That passes the mark of 0.1 eV, but is 64% of their mean size, so it shows little more than that they're small. SiO₂ of ordinary density that was built by bond switching does the same.", "known_errors": "These are in r²SCAN+rVV10, with percentages of the values' mean size. A case's cells scatter by 0.12 eV (33%) on average, as a standard deviation, so a median of five is itself rough. In cells of 22 films, nearly all of light elements, eight k-points, relaxing at the final settings, or single points in a second code (our DFT code) each moved the value by at most 0.006 eV (under 2%) on average, as did eight copies of the cell with one molecule, in the learned potential. A harder search from another seed found a site more than 0.05 eV lower in 1 of 30 cells, by 0.38 eV (57% of that one).", "film_alone": {"atoms_in_a_cell": {"Si": 27, "C": 18, "O": 45, "H": 54}, "density_g_per_cm3": 1.61, "median_gap_at_Γ_eV": {"r²SCAN+rVV10": 6.12, "rev-vdW-DF2": 5.34, "PBE0-D3(BJ)": 7.88, "r²SCAN": 6.26}}, "definitions": "A cell's energy of solution is that of moving one molecule or atom from the vacuum to the lowest site found in that cell, and is negative where it binds. The gas has to stay whole, with no new covalent bond, though it may bind to a metal's ion, and H₂O, NH₃, HF and H₂ to any cation. The potential relaxed it from dozens of starts in each cell, and r²SCAN+rVV10 from the lowest few of those. A real film also has rare sites that cells so small lack, which could hold the first of a gas more tightly. The gas's vibrations are harmonic, with the film held. One whose force constant is negative or under 0.05 eV/Å² is listed as soft, and is raised to that wherever it's used. The film's strain energy is that of its atoms as they stand, with the gas taken away, minus the relaxed film's. Two of the film's atoms count as bonded up to 0.33 Å beyond their covalent radii's sum, but not a metal to a metal, Si or Ge, nor two cations that only share an edge. A bond is listed as broken or made only if their distance also changes by more than 0.5 Å.", "cells_with_a_value": 5, "free_gas_in_r²SCAN+rVV10": {"bonds_Å": [1.111], "wavenumbers_per_cm": [2500]}, "median_energy_of_solution_eV": {"r²SCAN+rVV10": -0.24, "rev-vdW-DF2": -0.21, "PBE0-D3(BJ)": -0.22, "r²SCAN": -0.04}, "methods_with_dispersion_agree": {"on_the_sign": true, "spread_eV": 0.03, "as_a_percent_of_r²SCAN+rVV10's": 12}, "r²SCAN+rVV10's_median_with_the_gas's_zero-point_energy_eV": -0.21, "by_cell": {"cell 1": {"energy_above_the_free_gas_eV": {"r²SCAN+rVV10": -0.18, "rev-vdW-DF2": -0.14, "PBE0-D3(BJ)": -0.16, "r²SCAN": 0.02}, "r²SCAN+rVV10": {"zero-point_energy_above_the_free_gas's_eV": 0.03, "gas's_wavenumbers_per_cm": [40, 90, 90, 100, 110, 2490], "gas's_bonds_Å": [1.112], "nearest_contacts_Å": "N···H 2.67, N···H 2.68, N···H 2.70, N···H 2.73, N···H 2.75, N···H 2.88", "gas's_Bader_charge": -0.02, "from_its_centre_to_the_untouched_film's_nearest_atom_Å": 2.66, "film's_largest_move_Å": "H 0.28", "film's_strain_energy_eV": 0.02, "film's_bonds_changed": "none", "gas's_atoms_from_its_centre_Å": "N -0.08 -0.16 0.53; N 0.08 0.16 -0.53", "film's_atoms_within_4_Å_of_that_centre": "H -2.41 -0.62 -1.26; H 1.50 -1.72 -1.81; H 2.07 -1.83 0.93; H 1.15 0.91 2.64; H -2.35 0.16 1.99; H -2.24 -2.23 -0.53; O 0.65 3.12 0.34; C -2.93 -1.38 -0.67; H -3.15 -0.95 0.31; H -0.45 2.53 -2.08; O 3.35 0.42 -0.38; H -2.17 2.45 -1.67; H 1.18 -2.68 2.22; C 2.55 -1.67 -2.10; C 1.18 1.96 2.94; O -1.83 3.06 1.15; C -1.29 3.10 -1.69; C 2.17 -2.55 1.75; Si -0.84 3.68 0.01; Si 3.28 0.01 -1.95; O 2.40 1.12 -2.76; Si 1.70 3.08 1.57; H 0.45 -0.78 -3.79; H 0.18 2.24 3.31"}}, "cell 2": {"energy_above_the_free_gas_eV": {"r²SCAN+rVV10": -0.27, "rev-vdW-DF2": -0.25, "PBE0-D3(BJ)": -0.27, "r²SCAN": -0.07}, "r²SCAN+rVV10": {"zero-point_energy_above_the_free_gas's_eV": 0.02, "gas's_wavenumbers_per_cm": [50, 70, 80, 90, 110, 2500], "gas's_bonds_Å": [1.112], "nearest_contacts_Å": "N···H 2.66, N···H 2.97, N···H 3.06, N···O 3.10, N···O 3.15, N···O 3.18", "gas's_Bader_charge": -0.01, "from_its_centre_to_the_untouched_film's_nearest_atom_Å": 3.12, "film's_largest_move_Å": "H 0.27", "film's_strain_energy_eV": 0.0, "film's_bonds_changed": "none", "gas's_atoms_from_its_centre_Å": "N -0.04 -0.55 0.02; N 0.04 0.55 -0.02", "film's_atoms_within_4_Å_of_that_centre": "H 0.87 2.76 1.21; O -0.14 -0.18 3.26; O -2.83 1.61 0.47; O -0.78 0.11 -3.20; O 2.85 -1.40 0.93; O 1.58 1.17 -2.74; H -0.69 -2.63 -2.00; H -2.26 -2.04 -1.46; O -1.37 2.01 2.65; O 3.40 -0.11 -1.30; O 1.08 -2.38 2.66; Si 0.16 1.38 -3.49; C -1.71 -2.41 -2.33; H 1.52 -1.96 -2.90; Si 2.18 -2.74 1.54; O 1.48 -3.58 0.34; Si 2.82 0.11 -2.81"}}, "cell 3": {"energy_above_the_free_gas_eV": {"r²SCAN+rVV10": -0.24, "rev-vdW-DF2": -0.21, "PBE0-D3(BJ)": -0.22, "r²SCAN": -0.02}, "r²SCAN+rVV10": {"zero-point_energy_above_the_free_gas's_eV": 0.03, "gas's_wavenumbers_per_cm": [70, 80, 100, 110, 130, 2490], "gas's_bonds_Å": [1.112], "nearest_contacts_Å": "N···H 2.64, N···H 2.77, N···H 2.90, N···H 2.94, N···O 3.01, N···O 3.16", "gas's_Bader_charge": -0.02, "from_its_centre_to_the_untouched_film's_nearest_atom_Å": 2.72, "film's_largest_move_Å": "H 0.28", "film's_strain_energy_eV": 0.02, "film's_bonds_changed": "none", "gas's_atoms_from_its_centre_Å": "N 0.36 0.42 0.07; N -0.36 -0.42 -0.07", "film's_atoms_within_4_Å_of_that_centre": "H -2.70 0.71 -0.53; H 0.06 -1.77 -2.45; H -1.56 -0.81 2.54; H -0.14 -1.86 2.48; O -0.90 1.20 -2.74; O 3.03 -0.86 0.63; O 1.71 -2.78 -0.72; O -1.43 2.99 0.98; C -1.19 -1.80 2.81; O 1.09 3.05 1.82; C -3.33 1.60 -0.56; Si 3.11 -2.04 -0.49; C -0.12 -1.44 -3.48; O 2.71 1.16 -2.37; H -1.75 -2.55 2.25; Si -1.39 -0.12 -3.57; O 2.25 3.07 -0.55; O 3.26 1.64 1.44; Si -2.36 3.14 -0.34"}}, "cell 4": {"energy_above_the_free_gas_eV": {"r²SCAN+rVV10": -0.19, "rev-vdW-DF2": -0.2, "PBE0-D3(BJ)": -0.22, "r²SCAN": -0.05}, "r²SCAN+rVV10": {"zero-point_energy_above_the_free_gas's_eV": 0.01, "gas's_wavenumbers_per_cm": ["soft", 30, 40, 40, 60, 2490], "gas's_bonds_Å": [1.112], "nearest_contacts_Å": "N···H 2.91, N···H 3.03, N···H 3.05, N···H 3.05, N···H 3.19, N···H 3.27", "gas's_Bader_charge": 0.0, "from_its_centre_to_the_untouched_film's_nearest_atom_Å": 3.1, "film's_largest_move_Å": "H 0.16", "film's_strain_energy_eV": 0.0, "film's_bonds_changed": "none", "gas's_atoms_from_its_centre_Å": "N -0.31 0.44 0.15; N 0.31 -0.44 -0.15", "film's_atoms_within_4_Å_of_that_centre": "H -0.79 -2.93 0.87; H 3.19 0.38 0.47; H 0.23 1.47 2.94; H -3.05 1.18 -0.99; H -3.24 -0.13 1.29; H 0.19 -0.66 -3.49; O 0.80 -1.55 3.15; H 2.92 0.51 -2.13; H 2.89 2.01 1.13; H -1.27 0.67 3.43; H -1.56 -0.43 -3.37; H 2.11 -2.16 -2.25; C -0.28 0.98 3.77; H -3.16 -1.90 1.41; C 3.66 1.34 0.74"}}, "cell 5": {"energy_above_the_free_gas_eV": {"r²SCAN+rVV10": -0.26, "rev-vdW-DF2": -0.23, "PBE0-D3(BJ)": -0.24, "r²SCAN": -0.04}, "r²SCAN+rVV10": {"zero-point_energy_above_the_free_gas's_eV": 0.02, "gas's_wavenumbers_per_cm": [50, 80, 80, 90, 110, 2490], "gas's_bonds_Å": [1.112], "nearest_contacts_Å": "N···H 2.68, N···H 2.72, N···H 2.87, N···H 2.88, N···H 2.92, N···H 3.04", "gas's_Bader_charge": -0.01, "from_its_centre_to_the_untouched_film's_nearest_atom_Å": 2.82, "film's_largest_move_Å": "H 0.17", "film's_strain_energy_eV": 0.01, "film's_bonds_changed": "none", "gas's_atoms_from_its_centre_Å": "N -0.03 0.20 0.52; N 0.03 -0.20 -0.52", "film's_atoms_within_4_Å_of_that_centre": "H -2.18 1.55 -1.12; H 1.36 -2.40 -1.28; H 1.32 2.73 0.60; H -0.41 3.10 0.52; H -1.41 -1.46 -2.46; O -1.66 -1.98 1.95; H 0.09 2.87 -1.68; O -3.13 0.01 1.17; H -0.11 1.63 -2.94; O 2.67 -1.49 1.45; O 2.74 1.43 -1.50; O 0.65 -3.11 1.65; C 0.55 3.43 0.93; O 1.94 0.56 3.00; C 0.41 2.56 -2.67; O 3.49 0.97 0.97; Si 2.12 -2.94 1.00; C -3.10 2.05 -0.79; C 2.03 -3.13 -0.83; Si 3.17 -0.11 2.15; H 0.49 3.33 2.02; Si -3.15 -1.37 2.00"}}}, "run_times": ["r²SCAN+rVV10 relaxation and vibrations of the free gas, in VASP (2 atoms): 443 s on 16 vCPUs (Intel Xeon).", "single points in r²SCAN+rVV10, then rev-vdW-DF2, then r²SCAN, then PBE0-D3(BJ), in VASP, 16 runs (2 to 146 atoms): 156 to 2,418 s each on 16 vCPUs (AMD EPYC, Intel Xeon).", "r²SCAN+rVV10 relaxation of the film alone, in VASP, 10 runs (144 atoms): 234 to 1,158 s each on 16 vCPUs (AMD EPYC, Intel Xeon).", "the search for sites and paths with the learned potential PET-MAD-S 1.6, 5 runs (146 atoms): 4,468 to 10,370 s each on 16 vCPUs (AMD EPYC, Intel Xeon).", "r²SCAN+rVV10 relaxation of the gas at a site, in VASP, 20 runs (146 atoms): 249 to 1,680 s each on 16 vCPUs (AMD EPYC, Intel Xeon).", "r²SCAN+rVV10 search for the saddle at a top, in VASP, 32 runs (146 atoms): 562 to 2,633 s each on 16 vCPUs (AMD EPYC, Intel Xeon).", "r²SCAN+rVV10 relaxations from both sides of the highest top, in VASP, 5 runs (146 atoms): 1,268 to 3,066 s each on 16 vCPUs (AMD EPYC, Intel Xeon).", "single points in r²SCAN+rVV10, in VASP, 10 runs (144 atoms): 317 to 540 s each on 16 vCPUs (AMD EPYC, Intel Xeon).", "r²SCAN+rVV10 vibrations of the gas in the held film, in VASP, 10 runs (146 atoms): 616 to 1,358 s each on 16 vCPUs (AMD EPYC, Intel Xeon)."]}